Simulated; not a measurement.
{"material": "Nb(110) on YF₃(010) (β-YF₃ structure)", "family": "metal films on oxides and halides", "design": {"metal": "Nb(110)", "substrate": "YF3(010)"}, "interface": "Nb(110) on YF₃(010) (β-YF₃ structure)", "metal_structure": "bcc", "model": "A clean film on a clean face, at 0 K. It is strained to a common cell with at least six of its atoms to a layer, and never to a smaller one or a multiple of that, even where the two lattices match, so it usually meets the face at many different sites. The work of adhesion is the work to part them, or twice the metal's surface energy if that is less. The contact angle follows from it by the Young–Dupré equation.", "method": "r²SCAN+rVV10 with PAW at 450 eV, in the DFT code. The learned potential PET-MAD searched for the face's reconstruction and the film's placing, and DFT relaxed the lowest that it found, with the ceramic's lower half held and the film's outer layers rigid. There is no dipole correction. Each material's crystal and surface energy, and an insulator's band edges, were calculated once beforehand, and aren't among this design's timed runs.", "check_against_measurements": {"summary": "The work of adhesion was compared with published wetting, mostly read at second hand (Harding 1970, Ogino 1973, Li 1992, Gladkikh 2015, and others). Nearly all is of liquid drops, whose works were divided by 0.78, the median ratio of the liquids' measured tensions to the calculated surface energies. On 46 pairs, changes were 0.73 J/m² off, against 0.84 for predicting none, but changes of substrate alone were no better than predicting none, and Fe, Co and Ni on silica came out about 1 J/m² too low. So the least change is supported only for a change of metal. A single contact angle, fitted to all pairs, does better, at 0.60. Pairs that reacted in the laboratory were left out, though some are allowed here, such as Ti on MgO. The angle was not scored, and the height and the barrier are unchecked. Three pairs that were found later, on Y₂O₃ and BaTiO₃, were missed by 0.4 to 0.6 J/m², and leave those figures nearly as they are. Only 16 of the listed crystals were compared, so the rest are unchecked, as are films of Sb, Bi and compounds.", "properties": {"work of adhesion": {"bar": "missed, with an error in a change of 0.73 J/m² where at most 0.45 was allowed, and 73% of signs right where 80% were needed", "least_change_taken_as_resolved": "0.8 J/m²"}}, "failed": {"a work of adhesion's change between two substrates": "an error in a change of 0.68 J/m², against a bar of 0.45 and 0.60 for predicting no change"}}, "known_limit": "The work to part is the strained film's, while the metal's surface energy is the unstrained one. The contact angle, the cap on the work of adhesion and any interface energy therefore mix the two, and may be biased where the strain changes the film's area by over 5%, as it does in this cell. The size of that bias wasn't calculated.", "work_of_adhesion_J_per_m2": 0.7, "work_to_part_J_per_m2": 0.7, "work_to_part_before_sides_relax_J_per_m2": 0.94, "work_to_part_by_PET_MAD_J_per_m2": 0.57, "contact_angle_degrees": 136, "metal_surface_energy_J_per_m2": 2.48, "ceramic_surface_energy_mean_of_both_faces_J_per_m2": 0.81, "first_layer_above_highest_ceramic_atom_angstrom": 2.3, "first_layer_to_nearest_ceramic_atom": {"Nb–F": {"least_angstrom": 2.2, "mean_angstrom": 2.78}, "Nb–Y": {"least_angstrom": 3.71, "mean_angstrom": 3.92}}, "in_the_top_angstrom_of_a_cell_of_the_bare_face": "2 F", "area_angstrom2": 83.0, "film_principal_strains": [-0.0344, -0.0673], "angle_as_laid_between_film_shortest_in_plane_bond_and_face_shortest_repeat_degrees": 36.2, "k_mesh": [3, 3, 1], "electron_barrier_with_HSE06_edges_eV": 3.3, "ceramic_HSE06_gap_on_its_mesh_eV": 10.32, "barrier_range_over_the_middle_atoms_eV": 0.15, "barrier_definition": "The bulk's HSE06 conduction edge, lined up on the electrostatic potential at the slab's middle atoms, less the slab's r²SCAN+rVV10 Fermi level. The range is the span of those atoms' line-ups. That span is between single sites of a thin, relaxed slab, and isn't the mean's error. In 173 test designs the innermost atoms alone moved the mean by at most about 0.25 eV.", "bulk_HSE06_and_r2SCAN_edges_seconds_on_16_CPUs": 31, "crystals": ["YF₃ is indexed in Pnma, with a = 6.364 Å, b = 6.838 Å, c = 4.347 Å, as DFT relaxed it. It started from the Crystallography Open Database's entry 4124705, which PET-MAD relaxed first."], "structure_relaxed_by_PET_MAD": {"cell_angstrom": [[4.347, 6.364, 0.0], [-8.694, 6.364, 0.0], [0.0, 0.0, 33.513]], "elements": ["F", "F", "F", "F", "F", "F", "Y", "Y", "Y", "Y", "Y", "Y", "F", "F", "F", "F", "F", "F", "F", "F", "F", "F", "F", "F", "F", "F", "F", "F", "F", "F", "Y", "Y", "Y", "Y", "Y", "Y", "F", "F", "F", "F", "F", "F", "F", "F", "F", "F", "F", "F", "F", "F", "F", "F", "F", "F", "Y", "Y", "Y", "Y", "Y", "Y", "F", "F", "F", "F", "F", "F", "F", "F", "F", "F", "F", "F", "F", "F", "F", "F", "F", "F", "Y", "Y", "Y", "Y", "Y", "Y", "F", "F", "F", "F", "F", "F", "F", "F", "F", "F", "F", "F", "Nb", "Nb", "Nb", "Nb", "Nb", "Nb", "Nb", "Nb", "Nb", "Nb", "Nb", "Nb", "Nb", "Nb", "Nb", "Nb", "Nb", "Nb", "Nb", "Nb", "Nb", "Nb", "Nb", "Nb", "Nb", "Nb", "Nb", "Nb", "Nb", "Nb", "Nb", "Nb", "Nb", "Nb", "Nb", "Nb", "Nb", "Nb", "Nb", "Nb", "Nb", "Nb", "Nb", "Nb", "Nb", "Nb", "Nb", "Nb"], "positions_angstrom": [[-0.607, 7.376, 5.5], [-4.954, 7.376, 5.5], [-0.607, 1.011, 5.5], [-1.57, 10.558, 5.5], [2.777, 4.194, 5.5], [-1.57, 4.194, 5.5], [-4.697, 5.563, 6.757], [-4.697, 11.927, 6.757], [-0.35, 5.563, 6.757], [-1.827, 8.745, 6.757], [-6.174, 8.745, 6.757], [-1.827, 2.38, 6.757], [-3.895, 9.683, 6.714], [0.452, 3.318, 6.714], [-3.895, 3.318, 6.714], [-2.629, 6.5, 6.714], [-6.976, 6.5, 6.714], [1.718, 6.5, 6.714], [-1.617, 10.6, 8.074], [2.73, 4.236, 8.074], [-1.617, 4.236, 8.074], [-0.559, 7.418, 8.074], [-4.906, 7.418, 8.074], [-0.559, 1.054, 8.074], [-2.703, 8.503, 8.891], [-7.05, 8.503, 8.891], [-2.703, 2.139, 8.891], [-3.82, 11.685, 8.892], [0.527, 5.321, 8.892], [-3.82, 5.321, 8.892], [-4.066, 7.196, 10.19], [0.281, 0.831, 10.19], [0.281, 7.196, 10.19], [-2.457, 10.378, 10.19], [1.89, 4.013, 10.19], [-2.456, 4.013, 10.19], [-0.378, 9.407, 10.198], [-4.725, 9.407, 10.198], [-0.378, 3.042, 10.198], [-6.144, 6.225, 10.198], [2.55, 6.225, 10.198], [-1.797, 6.225, 10.198], [-3.833, 11.672, 11.468], [0.514, 5.308, 11.468], [-3.833, 5.308, 11.468], [-2.687, 8.49, 11.468], [-7.034, 8.49, 11.468], [-2.687, 2.126, 11.468], [-0.5, 7.405, 12.387], [-4.844, 7.413, 12.406], [-0.5, 1.037, 12.39], [-1.671, 10.591, 12.393], [2.672, 4.227, 12.414], [-1.663, 4.221, 12.388], [-4.607, 5.504, 13.622], [-4.593, 11.859, 13.618], [-0.246, 5.494, 13.611], [-1.919, 8.684, 13.608], [-6.256, 8.689, 13.634], [-1.918, 2.308, 13.596], [-3.981, 9.656, 13.67], [0.384, 3.29, 13.67], [-3.972, 3.295, 13.678], [-2.538, 6.468, 13.678], [-6.886, 6.483, 13.677], [1.815, 6.462, 13.673], [-1.666, 10.574, 14.957], [2.733, 4.205, 15.027], [-1.63, 4.178, 14.943], [-0.506, 7.396, 14.93], [-4.873, 7.391, 14.995], [-0.511, 1.026, 14.953], [-2.707, 8.482, 15.817], [-7.048, 8.505, 15.853], [-2.665, 2.068, 15.829], [-3.794, 11.666, 15.841], [0.548, 5.285, 15.858], [-3.823, 5.28, 15.815], [-4.026, 7.147, 17.092], [0.254, 0.824, 17.049], [0.201, 7.213, 17.044], [-2.433, 10.349, 17.092], [1.912, 4.018, 17.145], [-2.434, 3.971, 17.019], [-0.368, 9.473, 17.068], [-4.672, 9.39, 17.271], [-0.377, 3.062, 17.233], [-6.035, 6.152, 17.185], [2.576, 6.223, 17.208], [-1.779, 6.171, 17.001], [-3.783, 11.719, 18.344], [0.476, 5.454, 18.423], [-3.603, 5.279, 18.416], [-2.453, 8.306, 18.3], [-7.03, 8.418, 18.33], [-2.855, 2.163, 18.391], [-1.359, 10.376, 20.871], [-2.106, 7.809, 20.462], [1.44, 11.547, 20.542], [-3.564, 11.945, 20.486], [-4.351, 9.337, 20.772], [-0.73, 13.104, 20.864], [-5.7, 13.556, 20.857], [-6.43, 10.917, 20.913], [-2.852, 14.695, 20.485], [0.811, 8.718, 20.524], [-8.663, 12.46, 20.546], [-5.085, 16.249, 20.838], [0.06, 10.943, 23.182], [-0.677, 8.271, 23.132], [-1.409, 5.642, 23.132], [-2.13, 12.522, 23.184], [-2.847, 9.862, 23.159], [-3.557, 7.227, 23.157], [-4.296, 14.125, 23.175], [-5.007, 11.472, 23.209], [-5.751, 8.809, 23.204], [-6.492, 15.707, 23.166], [-7.215, 13.062, 23.178], [-7.94, 10.412, 23.185], [-1.401, 10.409, 25.683], [-2.125, 7.757, 25.683], [1.497, 11.47, 25.683], [-3.574, 12.0, 25.683], [-4.299, 9.348, 25.683], [-0.676, 13.061, 25.683], [-5.748, 13.591, 25.683], [-6.472, 10.939, 25.683], [-2.85, 14.652, 25.683], [0.773, 8.818, 25.683], [-8.646, 12.53, 25.683], [-5.023, 16.243, 25.683], [0.048, 10.939, 28.013], [-0.676, 8.288, 28.013], [-1.401, 5.636, 28.013], [-2.125, 12.53, 28.013], [-2.85, 9.879, 28.013], [-3.574, 7.227, 28.013], [-4.299, 14.122, 28.013], [-5.023, 11.47, 28.013], [-5.748, 8.818, 28.013], [-6.472, 15.713, 28.013], [-7.197, 13.061, 28.013], [-7.921, 10.409, 28.013]]}, "structure_relaxed_by_DFT": {"cell_angstrom": [[4.347, 6.364, 0.0], [-8.694, 6.364, 0.0], [0.0, 0.0, 33.513]], "elements": ["F", "F", "F", "F", "F", "F", "Y", "Y", "Y", "Y", "Y", "Y", "F", "F", "F", "F", "F", "F", "F", "F", "F", "F", "F", "F", "F", "F", "F", "F", "F", "F", "Y", "Y", "Y", "Y", "Y", "Y", "F", "F", "F", "F", "F", "F", "F", "F", "F", "F", "F", "F", "F", "F", "F", "F", "F", "F", "Y", "Y", "Y", "Y", "Y", "Y", "F", "F", "F", "F", "F", "F", "F", "F", "F", "F", "F", "F", "F", "F", "F", "F", "F", "F", "Y", "Y", "Y", "Y", "Y", "Y", "F", "F", "F", "F", "F", "F", "F", "F", "F", "F", "F", "F", "Nb", "Nb", "Nb", "Nb", "Nb", "Nb", "Nb", "Nb", "Nb", "Nb", "Nb", "Nb", "Nb", "Nb", "Nb", "Nb", "Nb", "Nb", "Nb", "Nb", "Nb", "Nb", "Nb", "Nb", "Nb", "Nb", "Nb", "Nb", "Nb", "Nb", "Nb", "Nb", "Nb", "Nb", "Nb", "Nb", "Nb", "Nb", "Nb", "Nb", "Nb", "Nb", "Nb", "Nb", "Nb", "Nb", "Nb", "Nb"], "positions_angstrom": [[-0.607, 7.376, 5.5], [-4.954, 7.376, 5.5], [-0.607, 1.011, 5.5], [-1.57, 10.558, 5.5], [2.777, 4.194, 5.5], [-1.57, 4.194, 5.5], [-4.697, 5.563, 6.757], [-4.697, 11.927, 6.757], [-0.35, 5.563, 6.757], [-1.827, 8.745, 6.757], [-6.174, 8.745, 6.757], [-1.827, 2.38, 6.757], [-3.895, 9.683, 6.714], [0.452, 3.318, 6.714], [-3.895, 3.318, 6.714], [-2.629, 6.5, 6.714], [-6.976, 6.5, 6.714], [1.718, 6.5, 6.714], [-1.617, 10.6, 8.074], [2.73, 4.236, 8.074], [-1.617, 4.236, 8.074], [-0.559, 7.418, 8.074], [-4.906, 7.418, 8.074], [-0.559, 1.054, 8.074], [-2.703, 8.503, 8.891], [-7.05, 8.503, 8.891], [-2.703, 2.139, 8.891], [-3.82, 11.685, 8.892], [0.527, 5.321, 8.892], [-3.82, 5.321, 8.892], [-4.066, 7.196, 10.19], [0.281, 0.831, 10.19], [0.281, 7.196, 10.19], [-2.457, 10.378, 10.19], [1.89, 4.013, 10.19], [-2.456, 4.013, 10.19], [-0.378, 9.407, 10.198], [-4.725, 9.407, 10.198], [-0.378, 3.042, 10.198], [-6.144, 6.225, 10.198], [2.55, 6.225, 10.198], [-1.797, 6.225, 10.198], [-3.833, 11.672, 11.468], [0.514, 5.308, 11.468], [-3.833, 5.308, 11.468], [-2.687, 8.49, 11.468], [-7.034, 8.49, 11.468], [-2.687, 2.126, 11.468], [-0.507, 7.418, 12.334], [-4.855, 7.422, 12.346], [-0.511, 1.049, 12.337], [-1.661, 10.606, 12.336], [2.681, 4.241, 12.353], [-1.657, 4.236, 12.336], [-4.622, 5.535, 13.62], [-4.61, 11.886, 13.619], [-0.262, 5.525, 13.613], [-1.9, 8.718, 13.605], [-6.24, 8.72, 13.627], [-1.899, 2.341, 13.595], [-3.972, 9.683, 13.605], [0.388, 3.32, 13.61], [-3.962, 3.324, 13.618], [-2.541, 6.498, 13.622], [-6.894, 6.511, 13.621], [1.808, 6.493, 13.618], [-1.663, 10.603, 14.89], [2.729, 4.23, 14.949], [-1.631, 4.21, 14.887], [-0.499, 7.433, 14.87], [-4.863, 7.425, 14.918], [-0.504, 1.058, 14.886], [-2.704, 8.505, 15.746], [-7.04, 8.522, 15.779], [-2.662, 2.098, 15.766], [-3.797, 11.679, 15.77], [0.552, 5.307, 15.774], [-3.812, 5.303, 15.752], [-4.028, 7.171, 17.055], [0.26, 0.839, 17.007], [0.215, 7.224, 17.01], [-2.429, 10.36, 17.073], [1.906, 4.029, 17.126], [-2.424, 3.994, 17.006], [-0.376, 9.478, 16.972], [-4.675, 9.42, 17.158], [-0.37, 3.072, 17.104], [-6.037, 6.172, 17.048], [2.578, 6.234, 17.083], [-1.764, 6.191, 16.912], [-3.742, 11.769, 18.28], [0.477, 5.454, 18.327], [-3.609, 5.309, 18.342], [-2.482, 8.32, 18.232], [-7.03, 8.403, 18.254], [-2.863, 2.175, 18.317], [-1.373, 10.351, 20.809], [-2.109, 7.78, 20.476], [1.433, 11.535, 20.526], [-3.585, 11.95, 20.47], [-4.356, 9.36, 20.726], [-0.75, 13.107, 20.792], [-5.714, 13.552, 20.782], [-6.435, 10.906, 20.828], [-2.835, 14.676, 20.458], [0.817, 8.731, 20.494], [-8.685, 12.473, 20.546], [-5.07, 16.256, 20.764], [0.05, 10.925, 23.135], [-0.686, 8.261, 23.092], [-1.417, 5.645, 23.099], [-2.132, 12.516, 23.133], [-2.851, 9.847, 23.141], [-3.572, 7.213, 23.113], [-4.307, 14.121, 23.122], [-5.017, 11.466, 23.15], [-5.759, 8.808, 23.15], [-6.49, 15.71, 23.118], [-7.224, 13.058, 23.131], [-7.948, 10.418, 23.151], [-1.409, 10.401, 25.592], [-2.133, 7.749, 25.592], [1.489, 11.461, 25.592], [-3.582, 11.992, 25.592], [-4.307, 9.34, 25.592], [-0.684, 13.052, 25.592], [-5.756, 13.583, 25.592], [-6.48, 10.931, 25.592], [-2.858, 14.644, 25.592], [0.764, 8.81, 25.592], [-8.654, 12.522, 25.592], [-5.031, 16.235, 25.592], [0.04, 10.931, 27.922], [-0.684, 8.279, 27.922], [-1.409, 5.628, 27.922], [-2.133, 12.522, 27.922], [-2.858, 9.87, 27.922], [-3.582, 7.219, 27.922], [-4.307, 14.113, 27.922], [-5.031, 11.462, 27.922], [-5.756, 8.81, 27.922], [-6.48, 15.704, 27.922], [-7.205, 13.053, 27.922], [-7.929, 10.401, 27.922]]}, "run_times": ["search of a film's placings with PET-MAD (144 atoms): 123 s on 16 vCPUs (AMD EPYC).", "r²SCAN+rVV10 relaxation of a slab, 5 runs (48 to 144 atoms): 35 to 311 s each on 16 vCPUs (AMD EPYC).", "r²SCAN+rVV10 levels of a slab (144 atoms): 172 s on 16 vCPUs (AMD EPYC)."]}